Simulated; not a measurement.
{"formula": "BaNiO3", "space_group": "P6_3/mmc", "property": "electric field gradients and quadrupole couplings", "method": {"name": "r²SCAN+U (U = 2.4 eV on Ni)", "program": "our DFT code", "known_error": "In our tests on 74 crystals, none a known magnet or with a U, 83 quadrupole couplings lay typically 10% from the measured ones, but small ones can be far off, and in four salts with nearly degenerate d orbitals Fe's Mössbauer splittings were mostly 1.6 to 3 times too large."}, "notes": ["The gradients are for atoms at rest. Vzz is the tensor's principal value of largest size. A coupling is the size of eQVzz/h, for the isotope's tabulated quadrupole moment Q (Stone, IAEA, INDC(NDS)-0833, 2021).", "The gradient at Ni is less sure than the known error says. In our repeats of gradients over 0.3 × 10²¹ V/m² that passed our other checks, our DFT code's and VASP's sizes differed by over a quarter at 17 of 48 sites of Ni and 12 of 44 of Ir, against 4% of all others.", "The remaining notes are on the crystal's structure and ground state.", "In a compound of low-spin Fe, Co or Ni without moments, the gap in r²SCAN+U can be too wide as well as too narrow."], "structure": {"cell": {"a": 5.65, "c": 4.779}, "sites": [["Ba", "2c", "1/3", "2/3", 0.25], ["Ni", "2a", 0, 0, 0], ["O", "6h", 0.8531, 0.7062, 0.25]], "relaxed_in": "r²SCAN+U (U = 2.4 eV on Ni)", "starting_structure": "a calculated one from the Materials Project"}, "values": {"sites": {"Ba": {"Vzz_1e21_V_per_m2": 14.0, "asymmetry": 0.0, "isotope": "137Ba", "quadrupole_coupling_size_MHz": 79.9, "highest_NQR_line_MHz": 40.0}, "Ni": {"Vzz_1e21_V_per_m2": 1.49, "asymmetry": 0.0, "isotope": "61Ni", "quadrupole_coupling_size_MHz": 5.84, "highest_NQR_line_MHz": 2.92}, "O": {"Vzz_1e21_V_per_m2": -13.4, "asymmetry": 0.06, "Vzz_axis": "at right angles to c", "isotope": "17O", "quadrupole_coupling_size_MHz": 8.3, "highest_NQR_line_MHz": 2.49}}}, "ground_state": {"method": "r²SCAN+U", "program": "our DFT code", "energy_above_hull_meV_per_atom": 0, "magnetic_order": "none"}, "notes_on_the_results": {"notes": ["By Löwdin's projections, O's p orbital along the axis of Vzz holds 1.84 electrons, and the two across it 1.53 each on average. These counts move charge from anions to cations, so they compare only between sites with like neighbours, and to about 0.03 electron. They can explain a change of tens of percent in a gradient, but no smaller one.", "The remaining notes are on the crystal's structure and ground state.", "The crystal's relaxation began in space group P6_3mc with 10 atoms in the primitive cell, and ended within 0.03 Å of the higher symmetry of space group P6_3/mmc."]}, "run_times": {"this_property": ["Our DFT code, r²SCAN+U single point with electric field gradients (10 atoms, 392 k-points): 17 s on 4 vCPUs (Intel Xeon).", "Our DFT code, r²SCAN+U single point (10 atoms, 392 k-points): 21 s on 4 vCPUs (Intel Xeon).", "Together these used 2.5 vCPU-minutes."]}}